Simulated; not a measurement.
{"formula": "Ba4TeI4", "space_group": "C2/m", "property": "electric field gradients and quadrupole couplings", "method": {"name": "r²SCAN+rVV10", "program": "dft", "known_error": "In our tests on 74 crystals, 83 quadrupole couplings of various elements lay typically 10% from the measured ones, and within 25% four times in five, though small ones can be far off."}, "notes": ["The gradients are for atoms at rest. Vzz is the tensor's principal value of largest size. A coupling is the size of eQVzz/h, for the isotope's tabulated quadrupole moment Q (Stone, IAEA, INDC(NDS)-0833, 2021). A site's number counts its element's sites in the structure's order.", "Spin–orbit coupling is left out, which can move the gradients at and beside Te and I. In our tests it moved some heavy elements' by next to nothing, and Bi's in Bi₂Se₃ by over half."], "caution": "Some of these results are doubtful; see the notes after them.", "values": {"sites": {"Ba1": {"Vzz_1e21_V_per_m2": -4.0, "asymmetry": 0.01, "isotope": "137Ba", "quadrupole_coupling_size_MHz": 22.8, "highest_NQR_line_MHz": 11.4}, "Ba2": {"Vzz_1e21_V_per_m2": 3.72, "asymmetry": 0.3, "isotope": "137Ba", "quadrupole_coupling_size_MHz": 21.2, "highest_NQR_line_MHz": 10.8}, "Te": {"Vzz_1e21_V_per_m2": 1.4, "asymmetry": 0.24}, "I1": {"Vzz_1e21_V_per_m2": -5.11, "asymmetry": 0.02, "Vzz_axis": "towards a neighbouring Ba", "isotope": "127I", "quadrupole_coupling_size_MHz": 85.0, "highest_NQR_line_MHz": 25.5}, "I2": {"Vzz_1e21_V_per_m2": 4.66, "asymmetry": 0.04, "Vzz_axis": "towards a neighbouring Ba", "isotope": "127I", "quadrupole_coupling_size_MHz": 77.6, "highest_NQR_line_MHz": 23.3}}}, "structure": {"cell": {"a": 15.844, "b": 4.917, "c": 11.94, "beta": 119.48}, "sites": [["Ba", "4i", 0.1936, 0, 0.2968], ["Ba", "4i", 0.3974, 0, 0.0894], ["Te", "2a", 0, 0, 0], ["I", "4i", 0.1884, 0, 0.7803], ["I", "4i", 0.4056, 0, 0.5952]], "relaxed_in": "r²SCAN+rVV10", "starting_structure": "a calculated one from the Alexandria database"}, "ground_state": {"method": "r²SCAN+rVV10", "program": "dft", "energy_above_hull_meV_per_atom": 29, "magnetic_order": "none"}, "notes_on_the_results": {"notes": ["By Löwdin's projections, I1's p orbital along the axis of Vzz holds 1.79 electrons, and the two across it 1.74 each on average; I2's p orbital along the axis of Vzz holds 1.74 electrons, and the two across it 1.79 each on average. These counts move charge from anions to cations, so they compare only between sites with like neighbours, and to about 0.03 electron. In our tests an imbalance of under 0.2 electron followed the gradient poorly.", "At Ba1, Ba2 and Te, a coarser mesh of k-points may change the gradient by up to a quarter, or by 0.04 × 10²¹ V/m² where it is small."]}, "run_times": {"this_property": ["r²SCAN+rVV10 single point with electric field gradients, 2 runs (9 atoms): 26 s (1,080 k-points) and 51 s (480 k-points) on 16 vCPUs.", "r²SCAN+rVV10 single point (9 atoms, 240 k-points): 14 s on 16 vCPUs (AMD EPYC).", "Together these used 24 vCPU-minutes."]}}